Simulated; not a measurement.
{"material": "amorphous Hf₈₆Zr₁₄ oxynitride with 20% N", "family": "amorphous high-κ oxides", "design": {"base": "Hf", "second": "Zr", "second_percent": 14, "third": null, "third_percent": 0, "fourth": null, "fourth_percent": 0, "nitrogen": 20}, "nominal_atomic_percent": {"Hf": 30.52, "N": 12.9, "O": 51.61, "Zr": 4.97}, "method": "One cell of this glass, which learned potentials quenched from the melt and DFT then relaxed. One cell's values scatter about the glass's. Springs kept the hot anions from pairing. So fast a quench leaves more disorder than a real glass has, and the composition may really crystallise or unmix. VASP then calculated the cells in r²SCAN+rVV10 at one k-point, without spin. A cell counts as relaxed if no force is over 0.15 eV/Å. A learned potential proposes how the ions follow a strain or a field, and directions in which it slides are pinned. That can leave one cell's modulus a fifth too high. The moduli are Voigt's averages, an upper bound. Neighbours are counted within 1.32 times the cation's usual distance to its three nearest anions, and their means are over the cations. The mean bond length averages each kind of bond's median. The formation energy is from the elements' crystals and molecules, whose runs had their own cutoff and k-meshes, with no correction. The electrons' responses are plain r²SCAN's. The spectrum is of independent electrons on a finer mesh, with the empty bands raised by HSE06's shift. Tauc's line is fitted where α is 30,000 to 200,000 per cm, and no gap is given where it ends well below the cells' lowest transitions. The index is at 633 nm, from ε∞ in a finite field, with that spectrum's dispersion.", "check_against_measurements": {"summary": "Against measurements on dense films and bulk glasses of oxides and oxynitrides, this method's mean error, and its root-mean-square error in a change, were: density 1% low and 5% (45 cases); Young's modulus 18% low and 21% (29 cases); index 1% high and 3% (34 cases); dielectric constant κ 3% low and 37% (76 cases); Tauc gap 13% low and 23% (31 cases, and 1 with no value). Over amorphous materials of all sorts, they were 1% high and 2% for 50 bond lengths, and 1% high and 13% for 53 coordination numbers. No formation energy or thermal conductivity was compared.", "properties": {"density": {"bar": "met", "least_change_taken_as_resolved": "12%"}, "Young's modulus": {"bar": "missed, with an error in a change of 21% (23% among films), against a bar of 11% and 64% for predicting no change", "least_change_taken_as_resolved": "26%"}, "refractive index": {"bar": "missed, with an error in a change of 4.1% among films, against a bar of 3.5% and 19% for predicting no change", "least_change_taken_as_resolved": "7%"}, "dielectric constant κ": {"bar": "missed, with an error in a change of 37% (45% among films), against a bar of 15% and 90% for predicting no change", "least_change_taken_as_resolved": "57%"}, "Tauc gap": {"bar": "missed, with an error in a change of 23%, against a bar of 9% and 39% for predicting no change", "least_change_taken_as_resolved": "26%"}, "mean bond length": {"bar": "missed, with an error in a change of 2.7% among films, against a bar of 2% and 22% for predicting no change", "least_change_taken_as_resolved": "4%"}, "mean coordination number": {"bar": "missed, with an error in a change of 13% (15% among films), against a bar of 10% and 69% for predicting no change", "least_change_taken_as_resolved": "17%"}}}, "atoms_in_the_cell": {"Hf": 29, "N": 12, "O": 50, "Zr": 5}, "density_g_per_cm3": 9.049, "youngs_modulus_gpa": 147.551, "mean_coordination": 6.088, "mean_bond_length_angstrom": 2.121, "formation_energy_ev_per_atom": -3.3, "static_dielectric_constant": 20.82, "refractive_index": 2.258, "tauc_gap_ev": 3.428, "bulk_modulus_gpa": 138.319, "shear_modulus_gpa": 55.797, "electronic_dielectric_constant": 4.876, "hse06_gap_between_levels_at_gamma_ev": 3.98, "failures": [], "structure_from_the_learned_potential": {"cubic_cell_side_angstrom": 10.659, "positions_angstrom": {"Hf": [[8.196, 4.411, 5.336], [9.907, 1.47, 5.718], [5.239, 1.847, 9.364], [7.751, 6.846, 0.829], [0.979, 4.235, 7.32], [2.2, 4.588, 4.326], [4.264, 10.5, 5.027], [6.823, 1.215, 6.682], [8.08, 3.96, 8.847], [7.378, 8.46, 5.678], [7.07, 1.268, 3.457], [4.325, 6.947, 6.298], [8.896, 6.919, 8.052], [1.86, 2.993, 10.323], [6.193, 9.616, 1.56], [9.33, 9.554, 3.246], [2.24, 7.962, 8.969], [1.309, 0.928, 2.683], [9.885, 9.808, 8.05], [6.082, 9.122, 8.706], [9.187, 1.062, 0.663], [7.214, 3.745, 1.016], [0.012, 5.682, 10.304], [10.281, 6.641, 4.602], [2.879, 5.98, 0.982], [4.1, 3.052, 2.144], [5.381, 6.263, 3.205], [2.007, 0.766, 7.966], [4.737, 3.58, 5.795]], "N": [[8.692, 6.231, 6.161], [8.063, 8.767, 7.645], [1.497, 9.985, 9.387], [0.114, 7.956, 8.309], [8.997, 4.91, 0.733], [6.122, 3.599, 9.863], [3.211, 1.598, 9.502], [7.348, 5.903, 9.182], [9.445, 4.998, 3.755], [1.359, 7.238, 0.188], [7.857, 10.645, 1.94], [6.258, 5.418, 1.529]], "O": [[5.198, 0.289, 0.283], [9.369, 10.252, 9.932], [0.427, 8.6, 3.944], [8.71, 7.954, 4.291], [5.179, 2.319, 7.399], [3.546, 3.998, 0.331], [10.332, 0.691, 3.92], [9.328, 7.245, 10.184], [10.173, 3.353, 6.188], [5.877, 9.886, 6.339], [3.681, 2.96, 4.096], [6.596, 7.819, 2.387], [8.556, 2.525, 2.209], [3.942, 5.536, 4.919], [0.946, 5.557, 5.751], [8.409, 2.417, 10.121], [8.13, 2.216, 4.925], [6.489, 0.474, 8.597], [0.299, 2.14, 0.84], [2.229, 9.64, 1.638], [1.119, 4.648, 1.077], [10.549, 10.397, 1.649], [5.63, 1.597, 5.03], [3.817, 6.605, 9.989], [3.353, 0.425, 6.631], [1.129, 3.012, 3.37], [3.629, 4.939, 2.629], [2.821, 1.656, 1.45], [6.29, 4.479, 4.628], [2.524, 10.645, 3.933], [0.926, 2.437, 8.461], [7.916, 10.306, 4.701], [0.471, 0.155, 6.72], [9.877, 4.95, 8.507], [1.531, 6.364, 3.388], [7.485, 3.359, 7.082], [3.635, 8.505, 4.928], [5.539, 7.445, 7.813], [8.745, 0.804, 7.193], [9.268, 8.116, 1.733], [1.629, 4.769, 9.228], [2.595, 3.632, 6.27], [5.983, 2.47, 2.143], [6.704, 8.461, 10.499], [5.96, 7.263, 4.963], [4.024, 9.213, 9.283], [3.852, 7.382, 2.243], [4.817, 5.048, 7.294], [2.663, 7.173, 7.266], [5.417, 10.484, 3.208]], "Zr": [[2.348, 8.417, 3.35], [10.618, 8.779, 0.247], [10.16, 3.888, 2.258], [5.355, 5.513, 9.174], [3.174, 10.493, 0.043]]}}, "structure_relaxed_by_dft": {"cubic_cell_side_angstrom": 10.66, "positions_angstrom": {"Hf": [[8.192, 4.406, 5.348], [9.903, 1.488, 5.717], [5.25, 1.846, 9.366], [7.747, 6.835, 0.829], [0.98, 4.275, 7.325], [2.195, 4.584, 4.325], [4.272, 10.497, 5.012], [6.825, 1.197, 6.679], [8.076, 3.957, 8.857], [7.364, 8.464, 5.692], [7.068, 1.272, 3.453], [4.328, 6.934, 6.288], [8.898, 6.935, 8.056], [1.854, 3.004, 10.323], [6.188, 9.598, 1.564], [9.319, 9.559, 3.262], [2.24, 7.952, 8.966], [1.301, 0.917, 2.678], [9.916, 9.826, 8.052], [6.081, 9.126, 8.715], [9.182, 1.053, 0.663], [7.205, 3.722, 1.034], [0.004, 5.685, 10.302], [10.286, 6.649, 4.582], [2.877, 5.98, 0.975], [4.08, 3.053, 2.137], [5.372, 6.254, 3.211], [2.027, 0.801, 7.952], [4.729, 3.564, 5.794]], "N": [[8.707, 6.226, 6.158], [8.078, 8.782, 7.65], [1.501, 10.004, 9.366], [0.121, 7.95, 8.304], [8.994, 4.891, 0.726], [6.127, 3.616, 9.859], [3.218, 1.608, 9.508], [7.355, 5.908, 9.195], [9.438, 4.993, 3.756], [1.365, 7.242, 0.176], [7.853, 10.634, 1.941], [6.262, 5.404, 1.551]], "O": [[5.199, 0.266, 0.273], [9.397, 10.247, 9.943], [0.431, 8.607, 3.933], [8.723, 7.976, 4.328], [5.193, 2.32, 7.409], [3.546, 4.01, 0.326], [10.339, 0.681, 3.933], [9.336, 7.244, 10.197], [10.182, 3.36, 6.204], [5.871, 9.888, 6.343], [3.684, 2.95, 4.09], [6.603, 7.806, 2.39], [8.56, 2.504, 2.222], [3.94, 5.518, 4.916], [0.938, 5.56, 5.736], [8.364, 2.405, 10.141], [8.132, 2.219, 4.928], [6.499, 0.468, 8.597], [0.295, 2.134, 0.831], [2.189, 9.643, 1.622], [1.111, 4.652, 1.071], [10.525, 10.404, 1.665], [5.636, 1.592, 5.03], [3.838, 6.626, 10.001], [3.366, 0.474, 6.603], [1.129, 3.006, 3.366], [3.605, 4.937, 2.63], [2.803, 1.663, 1.442], [6.285, 4.473, 4.63], [2.547, 10.638, 3.904], [0.949, 2.468, 8.468], [7.894, 10.32, 4.702], [0.48, 0.192, 6.723], [9.875, 4.942, 8.517], [1.519, 6.361, 3.379], [7.494, 3.352, 7.093], [3.626, 8.505, 4.95], [5.559, 7.463, 7.782], [8.748, 0.794, 7.186], [9.287, 8.092, 1.756], [1.639, 4.8, 9.232], [2.597, 3.644, 6.275], [5.965, 2.46, 2.14], [6.716, 8.456, 10.502], [5.955, 7.262, 4.953], [4.023, 9.21, 9.27], [3.851, 7.384, 2.243], [4.837, 5.049, 7.276], [2.673, 7.115, 7.282], [5.416, 10.478, 3.208]], "Zr": [[2.351, 8.424, 3.347], [10.622, 8.779, 0.287], [10.156, 3.885, 2.256], [5.351, 5.523, 9.158], [3.158, 10.5, 0.023]]}}, "run_times": ["melt and quench on the learned potential PET-MAD-S 1.6 (with VASP's single points, to correct its pressure), 6 runs (96 to 104 atoms): 6,349 to 11,023 s each on 4 vCPUs (AMD EPYC).", "r²SCAN+rVV10 relaxation in VASP, 6 runs (96 to 104 atoms): 340 to 1,655 s each on 16 vCPUs (AMD EPYC, Intel Xeon).", "r²SCAN response to a field in VASP, 4 runs (96 to 104 atoms): 1,738 to 2,357 s each on 16 vCPUs (AMD EPYC).", "r²SCAN+rVV10 force constants in VASP, 4 runs (96 to 104 atoms): 607 to 837 s each on 16 vCPUs (AMD EPYC).", "r²SCAN+rVV10 elastic constants in VASP, 6 runs (96 to 104 atoms): 783 to 1,286 s each on 16 vCPUs (AMD EPYC, Intel Xeon).", "HSE06 levels in VASP, 4 runs (96 to 104 atoms): 157 to 359 s each on 16 vCPUs (AMD EPYC, Intel Xeon).", "r²SCAN optical spectrum in VASP, 4 runs (96 to 104 atoms): 561 to 1,000 s each on 16 vCPUs (AMD EPYC, Intel Xeon)."]}